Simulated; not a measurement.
{"formula": "Ag8In2Sn", "space_group": "C2/m", "property": "optical response and colour of a metal", "method": {"name": "r²SCAN", "program": "dft", "known_error": "In our tests on 21 metals, its reflectance near 633 nm missed the measured one by 4 percentage points in the median, but by 19 to 28 in copper, TiN and AuAl₂, and in an earlier test by 38 in VN."}, "notes": ["The spectrum is that of independent particles, without local fields or spin–orbit coupling. The free electrons' damping isn't calculated, but taken as 0.1 eV. The transitions between bands are smeared by 0.1 eV, and their lifetimes, which would smooth peaks and dips, are left out.", "A reflectance is a flat surface's at normal incidence, and the colour is that of its mirror reflection in daylight. They and ε are means over polarisations. The film is free-standing and has that mean ε, and the sunlight is AM1.5G. The sphere is far smaller than the wavelength, and a value for a range is a mean over photon energy.", "r²SCAN puts the filled d bands of Ag too high, so any transitions from them begin too low, in a true metal by some tenths of an eV.", "The lowest plasmon is taken as the first energy at which ε₁ rises through zero with an ε₂ under 2, or under 5 if that zero is sharp. The strongest peak of energy loss can lie far higher. Over 8 eV ε₁ often grazes zero, so the plasmon can be many eV wide, and another zero could have counted. Its energy hasn't been tested against measurement.", "The remaining notes are on the crystal's structure and ground state.", "r²SCAN puts grey tin, the reference for Sn, about 0.1 eV per atom too far below white tin, the metal (against the real difference in Mehl et al., arXiv:2010.07168). So a metal's formation energy can be about 0.1 eV too high for each Sn atom, as our fit to measured intermetallics also finds, with a wide scatter. That changes its energy above the hull only where elemental Sn is a competing phase."], "structure": {"cell": {"a": 15.023, "b": 4.277, "c": 6.672, "beta": 106.3}, "sites": [["Ag", "4i", 0.0895, 0, 0.454], ["Ag", "4i", 0.1805, 0, 0.9115], ["Ag", "4i", 0.3606, 0, 0.8134], ["Ag", "4i", 0.4572, 0, 0.2752], ["In", "4i", 0.2787, 0, 0.3541], ["Sn", "2a", 0, 0, 0]], "relaxed_in": "r²SCAN", "starting_structure": "a calculated one from the Alexandria database"}, "values": {"unscreened_plasma_energy_of_free_electrons_eV": 7.0, "least_unscreened_plasma_energy_over_polarisations_eV": 6.71, "polarisation_of_plasmon_and_onset": "none, as they are those of the mean ε", "lowest_plasmon_eV": 8.84, "interband_onset_eV": null, "reflectance_percent": {"450 nm": 69, "550 nm": 73, "633 nm": 75, "650 nm": 75}, "permittivity_at_633_nm": {"ε1": -17, "ε2": 16}, "interband_ε2": {"0.5 eV": 96, "0.75 eV": 45, "1 eV": 29, "1.25 eV": 23, "1.5 eV": 19, "2 eV": 15, "3 eV": 7.6, "5 eV": 3.7}, "plasmonic_quality_−ε1/ε2_at_633_nm": 1.1, "colour_CIELAB": {"L*": 89, "a*": 0, "b*": 4, "C*": 4}, "sunlight_absorbed_by_an_opaque_piece_percent": 21, "daylight_through_a_10_nm_film_percent": 26, "width_of_hyperbolic_range_eV": 0.0, "absorption_of_a_small_sphere_in_water_um2_per_um3": {"400 to 700 nm": 16, "700 to 1350 nm": 2.7}, "mean_interband_ε2_from_800_to_2500_nm": 36}, "ground_state": {"method": "r²SCAN", "program": "dft", "energy_above_hull_meV_per_atom": 33, "magnetic_order": "none"}, "notes_on_the_results": {"notes": ["The free electrons' plasma energy is 7.00 eV (7.3 nearly perpendicular to the ab plane, 7.0 along b and 6.7 at 9° from a). With the transitions between bands, the lowest plasmon lies at 8.84 eV, where the mean ε₁ rises through zero and ε₂, with the free electrons' part, is 1.8.", "The mean ε₂ of the transitions between bands is already over 1 at 0.3 eV, the lowest energy that is looked at, so no onset is given. A clear window, in which it stays under 1 just above the plasmon, is looked for only where the plasmon lies under 5 eV.", "At 633 nm, depending on the polarisation, the reflectance runs from 74 to 77%, a contrast of 4 points by the unrounded values.", "Between 0.5 and 5 eV, a small sphere of it in water absorbs with its most prominent peak at 4.32 eV, where its cross-section for each volume is 133 μm² per μm³ and ε is −2.8 + 3.1i for the polarisation that absorbs most. The sphere's plasmon needs ε₁ near −3.5 and a small ε₂."]}, "run_times": {"this_property": ["r²SCAN single point with independent-particle optics (11 atoms, 336 k-points, 158 bands, k·p interpolation between the k-points): 69 s on 16 vCPUs (AMD EPYC)."]}}